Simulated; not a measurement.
{"formula": "Ag2InSe3", "space_group": "Fdd2", "property": "band gap", "method": {"name": "HSE06, without phonons or spin–orbit coupling, but for the values that name the coupling", "program": "dft", "known_error": "In our tests HSE06 closed several narrow gaps, of up to 0.3 eV, and an optical one of 0.75 eV. A zero can also be false where the real crystal has a lower symmetry."}, "notes": ["The calculation keeps the crystal's symmetry, so it could miss a gap that needs orbitals or charges to order, or atoms to pair."], "values": {"band_gap_eV": 0.0, "band_gap_with_spin_orbit_eV": 0.0}, "structure": {"cell": {"a": 8.464, "b": 25.432, "c": 11.949}, "sites": [["Ag", "8a", 0, 0, 0], ["Ag", "8a", 0, 0, 0.4973], ["Ag", "16b", 0.0029, 0.1667, 0.4935], ["In", "16b", 0.0112, 0.3325, 0.4964], ["Se", "16b", 0.0013, 0.2503, 0.8716], ["Se", "16b", 0.005, 0.4163, 0.3693], ["Se", "16b", 0.0074, 0.4172, 0.8742]], "relaxed_in": "r²SCAN+rVV10", "starting_structure": "a calculated one from the Alexandria database"}, "ground_state": {"method": "r²SCAN+rVV10", "program": "dft", "energy_above_hull_meV_per_atom": 70, "band_gap_eV": 0.0, "magnetic_order": "none"}, "notes_on_the_results": {"notes": ["When HSE06 is made self-consistent with spin–orbit coupling, there is still no gap."]}, "run_times": {"this_property": ["HSE06 single point with band energies (24 atoms, 32 k-points, bands at 6 k-points): 8.2 min on 32 vCPUs (Intel Xeon).", "HSE06 single point (24 atoms, 32 k-points): 4.2 min on 32 vCPUs (AMD EPYC).", "r²SCAN+SOC single point with band energies (24 atoms, 48 k-points, with a search for the band edges over many further k-points): 1.8 min on 16 vCPUs (AMD EPYC).", "HSE06+SOC single point with band energies (24 atoms, 32 k-points, bands at 2 k-points): 41 min on 16 vCPUs (Intel Xeon).", "r²SCAN single point (24 atoms, 25 k-points): 80 s on 4 vCPUs (Intel Xeon).", "r²SCAN single point (24 atoms, 135 k-points): 37 s on 16 vCPUs (AMD EPYC).", "r²SCAN single point with band energies (24 atoms, 96 k-points, bands at 88 k-points): 51 s on 16 vCPUs (AMD EPYC).", "Together these used 18 vCPU-hours."]}}